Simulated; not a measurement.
{"formula": "Mg2Ag2Bi", "space_group": "P4/mbm", "property": "orbital make-up of the electronic states", "method": {"name": "r²SCAN, with Löwdin's projections of the states", "program": "our DFT code", "known_error": "In our tests on 61 crystals, our DFT code and VASP agreed within 0.05 eV on a centre and 1 point on a share nine times in ten, but another choice of orbitals often changes a share by 10 to 60% of itself, and typically moves a centre by 0.1 eV, or by 0.3 for an early metal's d and 0.7 for a metal's p."}, "notes": ["Our DFT code projects the states on free atoms' orbitals, made orthogonal by Löwdin's method, and our own script averages over energy, so counts and shares are approximate.", "A shell's centre is the mean energy of the middle 80% of its filled states, over all its element's atoms, and its marks are the means around their 10% and 90% points. Its count includes its share of the bonds, so a formally empty shell has one too.", "Energies are from the Fermi level, and states are counted down to −12 eV, or −17 for Bi 6s and Bi 6p. A shell may have gaps between its marks, so its centre is a mean and needn't be a level. Weight in a distant band can pull a mark far out, and the centre too.", "Densities of states are of both spins, and are converged to about 5%, except beside narrow peaks and in dips. Those at the Fermi level are averaged over about 0.1 eV, so beside a steep edge they take in its tail.", "These states are calculated without spin–orbit coupling, which would split Bi 6p."], "caution": "Some of these results are doubtful; see the notes after them.", "structure": {"cell": {"a": 8.031, "c": 3.279}, "sites": [["Mg", "4g", 0.1654, 0.6654, 0], ["Ag", "4h", 0.3742, 0.8742, 0.5], ["Bi", "2b", 0, 0, 0.5]], "relaxed_in": "r²SCAN", "starting_structure": "a calculated one from the Alexandria database"}, "values": {"filled_shells": {"Ag 4d": {"electrons_per_atom": 9.9, "centre_eV": -5.4, "lower_mark_eV": -6.1, "upper_mark_eV": -4.6}, "Bi 6s": {"electrons_per_atom": 1.9, "centre_eV": -11.21, "lower_mark_eV": -12.5, "upper_mark_eV": -5.5}, "Bi 6p": {"electrons_per_atom": 3.9, "centre_eV": -3.24, "lower_mark_eV": -6.1, "upper_mark_eV": -0.9}}, "states_at_the_fermi_level_per_eV_per_atom": 0.44, "mean_states_per_eV_per_atom_in_ranges_from_the_fermi_level": {"−1.5 to 0 eV": 0.32, "−0.3 to 0 eV": 0.4, "0 to 0.3 eV": 0.38, "0 to 1.5 eV": 0.33}, "shares_at_the_fermi_level_percent": {"Bi 6p": 27, "Ag 4d": 3, "Bi 6s": 2, "the rest": 68}, "states_at_the_fermi_level_per_eV_per_atom_of_its_element": {"Ag 4d": 0.038, "Bi 6s": 0.036, "Bi 6p": 0.58}}, "ground_state": {"method": "r²SCAN", "program": "our DFT code", "energy_above_hull_meV_per_atom": 131, "magnetic_order": "none"}, "notes_on_the_results": {"notes": ["Within 1.5 eV of the Fermi level the density of states, per eV and atom and averaged over about 0.1 eV, is highest (0.46) at −0.05 eV. Within 1.5 eV of the Fermi level it is lowest (0.20) at −0.75 eV.", "The rest of the states lies in shells that aren't named, such as most elements' outer s, or in no orbital, as between the atoms. At the Fermi level it is so large that the named shells are a poor description. Most metals' empty p shells aren't projected on, so their neighbours' counts and shares take in part of that weight."]}, "run_times": {"this_property": ["Our DFT code, r²SCAN single point with density of states (10 atoms, 275 k-points, 1,280-point k-mesh for the density of states): 16 s on 16 vCPUs (AMD EPYC)."]}}